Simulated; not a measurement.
{"formula": "RaAmO3", "space_group": "R-3c", "property": "effective masses", "method": {"name": "r²SCAN without spin–orbit coupling or phonons, as the bare bands' conductivity masses, averaged over each edge's carriers at 300 K", "program": "The DFT code and BoltzTraP2 26.3.1"}, "notes": ["A carrier's mass is the harmonic mean over directions.", "The distance to the next band is the least at one k-point, among the states within 0.1 eV of the edge.", "The masses are averaged over magnetic domains.", "The moments are held in their order, which a real crystal may have lost at 300 K. Another order, even of nearly the same energy, can halve or double a heavy mass.", "In reality an actinide's 5f bands are much changed by spin–orbit coupling and by correlation, which are left out, so the figures for any edge that is made of them are only a rough guide.", "The remaining notes are on the crystal's structure and ground state.", "Nearly all the compounds of Am and Ra from which the hull is built are copies of like elements' compounds, so a missing competing phase is likelier than usual.", "A partly filled 5f shell has several states in r²SCAN, and a calculation can end in one that is up to 0.1 eV per atom above the lowest, with another gap and another ranking of the magnetic orders. In our tests against measurement, r²SCAN bound trivalent americium too weakly, by about 0.8 eV for each Am atom, and tetravalent by 0.4. So it can make americium divalent where it really isn't.", "r²SCAN puts the filled 5f levels of americium too high and the empty ones too low, so the real gap may be much wider than r²SCAN's, as it was by 1.5 to 2 eV in our tests of three dioxides.", "r²SCAN can choose the wrong magnetic order, or give one to a crystal that really has none."], "caution": "Some of these results are doubtful; see the notes after them.", "structure": {"cell": {"a": 6.266, "c": 15.247}, "sites": [["Ra", "6a", 0, 0, 0.25], ["Am", "6b", 0, 0, 0], ["O", "18e", 0.4637, 0, 0.25]], "relaxed_in": "r²SCAN", "starting_structure": "a guess, made by putting other elements into another crystal's structure, with its cell estimated from like compounds, by learned potentials and a fit to DFT's volumes"}, "values": {"electron_mass_mₑ": 3.1, "electron_masses_by_direction_mₑ": {"in the ab plane": 3.1, "along c": 3.1}, "electron_density_of_states_mass_mₑ": 3.1, "effective_density_of_conduction_states_at_300_K_per_cm3": 1.4e+20, "distance_to_the_next_conduction_band_of_its_spin_eV": 0.17, "hole_mass_mₑ": 3.8, "hole_masses_by_direction_mₑ": {"in the ab plane": 4.1, "along c": 3.3}, "hole_density_of_states_mass_mₑ": 11, "effective_density_of_valence_states_at_300_K_per_cm3": 8.6e+20, "distance_to_the_next_valence_band_of_its_spin_eV": 0.0}, "ground_state": {"method": "r²SCAN", "program": "dft", "energy_above_hull_meV_per_atom": 0, "magnetic_order": "antiferromagnetic"}, "notes_on_the_results": {"notes": ["Two bands of one spin meet at the valence top, to within 5 meV.", "The gap of these bands, 0.73 eV, is well under HSE06's, 2.47, so their edges may be other states than the real ones, or have other shapes.", "The magnetic cell is twice as large as the crystal's primitive cell. That folds the bands, so the next band can be the same one, brought from another wavevector.", "The remaining notes are on the crystal's structure and ground state.", "The ground state's moments on americium are the spins alone, without the orbital moments that spin–orbit coupling brings. The real moments on americium, and their order, may be quite different, or they may vanish.", "In its magnetic order, a distortion strains the crystal by up to 0.8% and shifts atoms by up to 0.06 Å, which is averaged out in the structure that is given."], "on_the_method": {"known_error": "We have no test on magnets or on bands as narrow as its electrons' and holes', whose masses depend strongly on the functional, and whose real carriers often hop as small polarons."}}, "run_times": {"this_property": ["r²SCAN single point with band energies, 7 runs (20 atoms, 120 k-points, spin-polarised): from 47 s (bands at 35 k-points) to 3.7 min (bands at 287 k-points) on 16 vCPUs (Intel Xeon), summing to 14 min.", "BoltzTraP2, band interpolation and Boltzmann transport (20 atoms, 16 bands, 593 irreducible k-points): 22 s on 4 vCPUs (AMD EPYC).", "Together these used 3.8 vCPU-hours."]}}